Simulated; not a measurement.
{"material": "A free film of antipolar orthorhombic (Pbca) ZrO2 with (010) faces, 6 layers of cations thick, at -3% biaxial strain, bare", "series": ["A free film of antipolar orthorhombic (Pbca) ZrO2 with (010) faces, 6 layers of cations thick, bare. What changes is the strain.", "A free film of ZrO2 with faces that come from the fluorite cube's {100}, 6 layers of cations thick, at -3% biaxial strain, bare. What changes is the phase and its face.", "A free film of a compound in the phase antipolar orthorhombic (Pbca) with (010) faces, 6 layers of cations thick, at -3% biaxial strain, bare. What changes is the compound."], "method": "Plane-wave PAW DFT in VASP 6.6.1, with static nuclei and a 600 eV cutoff, on a neutral periodic film of Zr24O48 with 14 Å of vacuum and a dipole correction. It was cut from the crystal's r²SCAN+rVV10 structure (indexed on a cell of 10.068, 5.263 and 5.085 Å at 90.0°, 90.0° and 90.0°), with a face of 4.933 × 9.766 Å at 90.0°. Energies are on a 2×1 k-mesh that is shifted off Γ. Levels are on a 2×2 one with Γ, which can miss a band's edge, and so are HSE06's energies, as differences from r²SCAN+rVV10's. One-shot HSE06 is HSE06's energy and levels on r²SCAN+rVV10's orbitals, without self-consistency. There is no vibrational energy, substrate or electrode. The learned potential PET-MAD, with an electrostatic term of ours, relaxed 1736 arrangements of a face on 5 cuts of the crystal, with the inside held, and then 83 whole films. It also relaxed 17 starts made from the forms that like films take at another thickness or strain, in a smaller cell or in a like compound. With steps from PET-MAD, r²SCAN+rVV10 relaxed 3 structures, and this is the lowest that keeps the phase. The others ended +0.02 and +0.03 eV from it. No larger cell was searched, and no other phase unless this film or a like one fell into it. Every atom was free, with no symmetry. The other functionals' values are single points on that structure and on its crystal's. Quantum ESPRESSO's are from its version 7.5, on PseudoDojo's norm-conserving files at 90 Ry. By our own marks, a film keeps its phase if at most a twentieth of its middle layers' bonds break, as few are new, and as vectors they lie within 0.35 Å of the crystal's on average. A bond that moves by over 1.2 Å counts as broken.", "known_errors": ["r²SCAN+rVV10's bare surface energies, as means over Wulff shapes, against 17 measured on oxides, nearly all by calorimetry on powders: 28% off on average (our mark is 25%), and 7 are too large in size; the changes between them are 79% off (mark 50%), and 37 of 49 go the right way. This missed our marks. The measurements disagree too: monoclinic ZrO2 has 3.45 J/m² by its heat of solution (Radha et al., 2009), and 1.93 by that of adsorbing water (Drazin and Castro, 2015).", "r²SCAN+rVV10's shifts of the outer atoms, against 18 from diffraction on TiO2, Al2O3, MgO and ZnO: 64% off on average (our mark is 40%), and 12 are too large in size; 16 of 18 have the right sign. This missed our marks.", "The crystals' ionisation energies in HSE06, one-shot or self-consistent, against 9 from photoemission on oxides and GaN: 7% off on average (our mark is 10%), and 3 are too large in size; the changes between them are 71% off (mark 50%), and 24 of 27 go the right way. This missed our marks.", "A search with twice the effort, from another seed, found a lower form, by over 0.02 J/m², in 0 of 40 bare films that keep their phase. The largest gain was 0.00 J/m², or 0% of their mean surface energy.", "The records give the forms so found, but a film with no such start may have missed as much.", "In PBEsol, Quantum ESPRESSO's energies for each area differ from VASP's by 1.1% on average, in 82 of our bare films.", "On average over the 319 of our bare ZrO2 films that had both, one-shot HSE06 differs from self-consistent HSE06 by 0.2% in the energy for each area, +0.05 eV (+0.6%) in the ionisation energy and +0.12 eV (+2.4%) in the gap."], "thickness_at_the_crystal's_density_nm": 1.61, "r²SCAN+rVV10_phase": "Of the 84 bonds that its middle has as cut, it has broken 2, and it has made 2 new. As vectors they lie 0.17 Å from the crystal's. The coordination there is 6.6. So it keeps its phase.", "energies": {"about": "The film's energy over that of its crystal under the same strain, for the area of its two faces, so it's their mean.", "surface_energy_J_per_m2": {"r²SCAN+rVV10": 2.094, "r²SCAN": 1.815, "PBEsol": 1.743, "LDA": 2.042, "one-shot HSE06": 1.681, "PBEsol in Quantum ESPRESSO": 1.759, "spread_as_percent_of_the_main_value": 20}, "the_compound's_usual_phase": "monoclinic (P2₁/c)", "the_film's_energy_over_that_phase's_crystal_meV_per_cation": {"r²SCAN+rVV10": 616.8, "r²SCAN": 579.6, "PBEsol": 535.3, "LDA": 562.9, "one-shot HSE06": 551.2}, "its_own_crystal's_part_of_that_meV_per_cation": {"r²SCAN+rVV10": 92.3, "r²SCAN": 124.7, "PBEsol": 98.5, "LDA": 51.3, "one-shot HSE06": 130.0}}, "r²SCAN+rVV10_stress": {"about": "The film's stress beyond its crystal's, as the mean of its two faces. It's positive where a face would shrink, and x is along the cell's first axis.", "surface_stress_N_per_m": {"xx": 1.13, "yy": 0.63, "xy": 0.04}, "the_crystal's_own_GPa": {"xx": -11.51, "yy": -10.67, "xy": -0.01}}, "levels_eV": {"the_top's_vacuum_over_the_bottom's": {"r²SCAN+rVV10": 0.0, "r²SCAN": 0.0, "PBEsol": 0.0, "LDA": 0.0}, "about_the_edges": "Against the vacuum beside each face. The film's own edges are its last filled and first empty levels, wherever in the film they lie. The crystal's edges are those of the bulk, placed by the mean potential at the middle layers' cations, so they leave out surface states and confinement.", "the_film's_own_edges": {"r²SCAN+rVV10": {"top": {"ionisation_energy": 7.86, "electron_affinity": 3.71}, "bottom": {"ionisation_energy": 7.86, "electron_affinity": 3.71}, "gap": 4.15}, "one-shot HSE06": {"top": {"ionisation_energy": 8.62, "electron_affinity": 3.28}, "bottom": {"ionisation_energy": 8.62, "electron_affinity": 3.28}, "gap": 5.34}}, "the_crystal's_edges": {"r²SCAN+rVV10": {"top": {"ionisation_energy": 7.98, "electron_affinity": 3.78}, "bottom": {"ionisation_energy": 7.98, "electron_affinity": 3.77}, "gap": 4.21}, "one-shot HSE06": {"top": {"ionisation_energy": 8.73, "electron_affinity": 3.34}, "bottom": {"ionisation_energy": 8.73, "electron_affinity": 3.33}, "gap": 5.4}}}, "r²SCAN+rVV10_structure": {"about": "Coordinations are Hoppe's effective ones, with their weighted bond lengths. An anion's charge is Bader's, with its hydrogens'. A face's anions are those down to 1.2 Å under its outer layer of cations.", "space_group_within_0.05_A": "P2_1", "its_cut_leaves_two_like_faces": true, "the_crystal": {"coordination": 6.8, "bond_A": 2.133, "bader_charge_e": 2.67, "anions": ["8 O on 3 cations at 2.11 Å, -1.33 e", "8 O on 4 cations at 2.16 Å, -1.33 e"]}, "layers_of_cations_from_the_top": {"coordination": [4.9, 6.4, 6.6, 6.6, 6.4, 4.9], "bond_A": [2.041, 2.118, 2.132, 2.132, 2.118, 2.042], "bader_charge_e": [2.59, 2.66, 2.66, 2.66, 2.66, 2.59]}, "spacings_between_them_A": [2.738, 2.702, 2.684, 2.702, 2.738], "their_changes_from_the_crystal's_percent": [1.8, 0.5, -0.2, 0.5, 1.8], "each_face's_anions_and_any_foreign_ones_inside": {"top": ["4 O on 2 cations at 2.00 Å, -1.27 e", "2 O on 3 cations at 2.05 Å, -1.30 e", "2 O on 4 cations at 2.21 Å, -1.34 e"], "bottom": ["4 O on 2 cations at 2.00 Å, -1.27 e", "2 O on 3 cations at 2.05 Å, -1.30 e", "2 O on 4 cations at 2.21 Å, -1.34 e"]}, "cell_A": [[4.933, 0.0, 0.0], [0.0, 9.766, 0.0], [0.0, 0.0, 29.7]], "fractional_positions": {"O": "0.4887 0.4947 0.7651; 0.4852 0.0007 0.7651; 0.9235 0.7601 0.7566; 0.9384 0.2528 0.7565; 0.3777 0.7177 0.7038; 0.3930 0.2198 0.7009; 0.9821 0.4837 0.6915; 0.9841 0.9823 0.6903; 0.4829 0.9790 0.6761; 0.4800 0.4798 0.6759; 0.8712 0.2138 0.6590; 0.8428 0.7081 0.6588; 0.3020 0.7994 0.6165; 0.3561 0.2917 0.6125; 0.9889 0.5191 0.5950; 0.9914 0.0117 0.5925; 0.4905 0.0338 0.5895; 0.4887 0.5314 0.5874; 0.8485 0.2921 0.5661; 0.7100 0.8005 0.5647; 0.1770 0.6960 0.5260; 0.3417 0.2035 0.5232; 0.9995 0.9740 0.5029; 0.5036 0.4681 0.5017; 0.4959 0.9681 0.4983; 0.0000 0.4740 0.4971; 0.6582 0.7034 0.4768; 0.8229 0.1960 0.4740; 0.2903 0.3005 0.4353; 0.1513 0.7921 0.4339; 0.5110 0.0314 0.4126; 0.5090 0.5338 0.4105; 0.0081 0.5117 0.4075; 0.0108 0.0191 0.4050; 0.6437 0.7917 0.3876; 0.6981 0.2994 0.3835; 0.1574 0.2079 0.3412; 0.1286 0.7137 0.3410; 0.5198 0.9798 0.3241; 0.5168 0.4789 0.3239; 0.0156 0.4822 0.3097; 0.0178 0.9836 0.3085; 0.6066 0.7198 0.2991; 0.6223 0.2176 0.2962; 0.0613 0.7528 0.2435; 0.0767 0.2602 0.2435; 0.5147 0.5007 0.2349; 0.5110 0.9946 0.2349", "Zr": "0.2291 0.8797 0.7330; 0.2328 0.3766 0.7321; 0.7118 0.6165 0.7246; 0.7164 0.1155 0.7239; 0.2283 0.6167 0.6428; 0.2335 0.1143 0.6414; 0.7284 0.3844 0.6305; 0.7236 0.8823 0.6302; 0.2424 0.3852 0.5514; 0.2590 0.8822 0.5512; 0.7416 0.1113 0.5394; 0.7539 0.6133 0.5387; 0.2458 0.1133 0.4613; 0.2579 0.6113 0.4606; 0.7403 0.3822 0.4488; 0.7572 0.8851 0.4486; 0.2759 0.3824 0.3698; 0.2712 0.8843 0.3696; 0.7661 0.6142 0.3586; 0.7716 0.1167 0.3573; 0.2834 0.6154 0.2761; 0.2881 0.1164 0.2754; 0.7669 0.8765 0.2680; 0.7706 0.3797 0.2670"}}, "run_times": ["a search of the faces with the learned potential PET-MAD, 6 runs (72 atoms): 232 to 885 s each on 16 vCPUs (AMD EPYC).", "relaxations with the learned potential PET-MAD, 3 runs (72 atoms): 34 to 65 s each on 8 vCPUs (AMD EPYC, Intel Xeon).", "a film's PBEsol single point in Quantum ESPRESSO (72 atoms): 748 s on 16 vCPUs (Intel Xeon).", "a crystal's PBEsol single point in Quantum ESPRESSO, 2 runs (24 atoms): 153 to 172 s each on 8 vCPUs (Intel Xeon)."]}